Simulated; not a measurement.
{"formula": "ErCu4Al8", "space_group": "I4/mmm", "property": "surface energy and work function", "of": {"face": "(1 0 1)", "terminations": ["half a plane of Al, with Al at 0.29 Å and Cu2Al2 at 0.96 Å beneath it as cut", "half a plane of Al, with ErCu2Al2 at 1.23 Å beneath it as cut"]}, "method": {"name": "r²SCAN on a slab", "program": "our DFT code", "known_error": "In our r²SCAN tests, work functions were 0.2 eV too low on average and up to 0.7 (37 faces of 16 crystals), and five elements' mean surface energies within 21% of measurement; compounds' are untested."}, "notes": ["The surface stress is rough: in our test on one face of a metal, it went from 0.8 to 1.9 N/m with the mesh and the thickness.", "The cut leaves half of one plane on each side, and a face that ends in a whole plane can have very different values.", "The cut breaks 22.7 Al–Al (2.70 to 3.16 Å), 18.2 Cu–Al (2.54 to 2.66 Å), 11.4 Er–Al (3.04 to 3.18 Å), 4.5 Cu–Cu (2.54 Å) and 4.5 Er–Cu (3.34 Å) bonds per nm², for the two new faces together.", "The slab's two sides differ, so its energy and stress are their means, and any pair of numbers is in the order of the terminations.", "The slab is bare and stoichiometric. A learned potential (PET-OMat) chose its cut and starting positions, from which r²SCAN relaxed it, with its middle held. A reconstruction may have been missed, and no other thickness was tried.", "The remaining notes are on the crystal's structure and ground state.", "Er is calculated as trivalent, with its 4f electrons held in the core, so their moment and levels are left out. Its PAW file is pslibrary's, regenerated with an added f projector that was set by agreement with VASP."], "structure": {"cell": {"a": 8.725, "c": 5.078}, "sites": [["Er", "2a", 0, 0, 0], ["Cu", "8f", 0.25, 0.25, 0.25], ["Al", "8i", 0.348, 0, 0], ["Al", "8j", 0.2815, 0.5, 0]], "relaxed_in": "r²SCAN", "starting_structure": "a calculated one from the Materials Project", "slab": {"atoms": 78, "thickness_A": 13.2, "surface_cell": {"a": 6.67, "b": 13.34, "gamma": 98.3}}}, "values": {"mean_surface_energy_J_per_m2": 1.29, "work_function_eV": [4.31, 4.17], "mean_tensile_surface_stress_averaged_over_directions_N_per_m": 2.0, "outer_atoms_move_out_from_slab_middle_A": [{"Al": -0.09}, {"Al": -0.09}]}, "ground_state": {"method": "r²SCAN", "program": "our DFT code", "energy_above_hull_meV_per_atom": 0, "magnetic_order_without_4f_moments": "none"}, "notes_on_the_results": {"notes": ["Another cut of this face gives 1.26 J/m², as the mean of its two sides."]}, "run_times": {"this_property": ["The learned potential PET-OMat, first guess at the structure, which DFT may not use (13 atoms): 12 s on 4 vCPUs (AMD EPYC).", "The learned potential PET-OMat, screening and relaxations of candidate slabs, 3 runs (at most 112 atoms): from 38 s (1 face) to 2.7 min (12 faces) on 16 vCPUs, summing to 4.6 min.", "Our DFT code, r²SCAN relaxation in a fixed cell, 7 runs (cell with vacuum): from 36 s (26 atoms, 64 k-points, 4 steps) to 3.0 min (78 atoms, 18 k-points, 5 steps) on 16 vCPUs (AMD EPYC), summing to 11 min.", "Our DFT code, r²SCAN single point, 14 runs: from 11 s (13 atoms, 11×11×11 k-mesh) to 5.6 min (78 atoms, 45 k-points, cell with vacuum) on 16 vCPUs (AMD EPYC), summing to 20 min.", "Together these used 9.5 vCPU-hours.", "These runs were for 7 cuts of its faces together."]}}